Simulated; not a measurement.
{"formula": "La4Ti3O12", "space_group": "R-3", "property": "surface energy and band edges", "of": {"face": "(0 1 -1 2)", "terminations": ["O, with Ti at 0.11 Å beneath it as cut", "TiO, with O at 0.20 Å beneath it as cut"]}, "method": {"name": "r²SCAN on a slab, with HSE06 for the band edges that are marked so", "program": "dft", "known_error": "In our tests on ten faces, ionisation energies were on average 0.4 eV off in HSE06 and 0.8 in r²SCAN, and up to 1.1 and 1.7 too low (MgO), and seven faces' affinities 0.3 and 0.4 eV off on average, and up to 0.9 and 1.2; the surface energy is untested."}, "notes": ["The band edges are the crystal's own, and leave out the face's states in the gap, which either side may hold.", "The cut breaks 13.5 La–O (2.43 to 2.93 Å) and 9.7 Ti–O (1.86 to 2.10 Å) bonds per nm², for the two new faces together.", "The slab's two sides differ, so its energy and stress are their means, and any pair of numbers is in the order of the terminations.", "The slab is bare and stoichiometric. A learned potential (PET-OMat) chose its cut and starting positions, from which r²SCAN relaxed it, with its middle held. A reconstruction may have been missed.", "The remaining notes are on the crystal's structure and ground state.", "In a wide-gap oxide of Ti, V, Nb, Ta, Mo or W, the gap in r²SCAN is typically 0 to 15% below the measured edge of absorption, by our tests."], "caution": "Some of these results are doubtful; see the notes after them.", "structure": {"cell": {"a": 5.562, "c": 26.213}, "sites": [["La", "6c", 0, 0, 0.134], ["La", "6c", 0, 0, 0.2877], ["Ti", "3a", 0, 0, 0], ["Ti", "6c", 0, 0, 0.4245], ["O", "18f", -0.0011, 0.4408, 0.2921], ["O", "18f", 0.0056, 0.5697, 0.8778]], "relaxed_in": "r²SCAN", "starting_structure": "a measured one from the Crystallography Open Database", "slab": {"atoms": 95, "thickness_A": 22.6, "surface_cell": {"a": 5.56, "b": 9.31, "gamma": 90.0}}}, "values": {"mean_surface_energy_J_per_m2": 1.18, "ionisation_energy_eV": [6.29, 5.71], "electron_affinity_eV": [2.85, 2.28], "ionisation_energy_hse06_eV": [6.92, 6.37], "electron_affinity_hse06_eV": [2.35, 1.79], "filled_surface_states_above_valence_top_eV": 0.12, "mean_tensile_surface_stress_averaged_over_directions_N_per_m": 0.3, "outer_atoms_move_out_from_slab_middle_A": [{"O": 0.04}, {"Ti": -0.26, "O": 0.13}]}, "ground_state": {"method": "r²SCAN", "program": "dft", "energy_above_hull_meV_per_atom": 9, "magnetic_order": "none"}, "notes_on_the_results": {"notes": ["Relaxing moves O atoms by up to 1.1 Å, so the values are of a face that has rearranged, and may no longer end as it was cut.", "The surface stress isn't converged with thickness: a thinner slab gives 0.8 N/m."]}, "run_times": {"this_property": ["The learned potential PET-OMat, first guess at the structure, which DFT may not use (19 atoms): 10 s on 4 vCPUs (AMD EPYC).", "The learned potential PET-OMat, screening and relaxations of candidate slabs, 4 runs: from 3.2 min (at most 128 atoms, 1 face) to 6.3 min (at most 128 atoms, 13 faces) on 16 vCPUs, summing to 17 min.", "r²SCAN relaxation in a fixed cell, 8 runs (cell with vacuum): from 25 s (38 atoms, 9 k-points, 6 steps) to 38 min (190 atoms, 4 k-points, 8 steps) on 16 vCPUs, summing to 93 min.", "r²SCAN single point, 5 runs: from 7 s (19 atoms, 48 k-points) to 15 s (38 atoms, 16 k-points, cell with vacuum) on 4 vCPUs (AMD EPYC), summing to 54 s.", "r²SCAN single point, 11 runs: from 11 s (38 atoms, 36 k-points) to 9.4 min (190 atoms, 6 k-points, cell with vacuum) on 16 vCPUs (AMD EPYC), summing to 24 min.", "r²SCAN single point with band energies, 4 runs (cell with vacuum): from 24 s (57 atoms, 16 k-points, bands at 14 k-points) to 21 min (190 atoms, 6 k-points, bands at 14 k-points) on 16 vCPUs, summing to 40 min.", "r²SCAN single point with band energies, 2 runs (19 atoms, bands at 1 k-point): 3 s (25 k-points) and 4 s (32 k-points) on 4 vCPUs (AMD EPYC).", "HSE06 single point with band energies (19 atoms, 25 k-points, bands at 1 k-point): 41 s on 16 vCPUs (AMD EPYC).", "HSE06 single point, 3 runs (cell with vacuum): from 3.4 min (38 atoms, 9 k-points) to 55 min (57 atoms, 6 k-points) on 16 vCPUs (AMD EPYC), summing to 80 min.", "Together these used 68 vCPU-hours.", "These runs were for 4 cuts of its faces together."]}}